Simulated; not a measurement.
{"formula": "Li2MgRuO4", "space_group": "P2/m", "property": "relaxed structure and formation energy", "method": {"name": "r²SCAN", "program": "dft", "known_error": "On oxides and halides in our tests, it missed measured formation enthalpies by 0.07 eV per atom and volumes by 1% on average. Its competing phases and elements may have used any of our builds. Put on one zero, their energies agreed within 0.13 meV per atom in nine of ten, but about one magnetic run in fifty ended in another state."}, "notes": ["A learned potential took the relaxation's first steps, and DFT finished it. No distortion of lower symmetry was looked for, except any that an order of spins or orbitals brings, so the crystal may be unstable against one.", "The hull is built from a list of measured and predicted phases of these elements, in the same method. Most of those were relaxed by a learned potential and then loosely by DFT, which in a few left the potential's cell as it was.", "In our tests the cohesive energies of 22 transition metals missed by 0.4 eV per atom on average, and a compound carries its elements' errors in proportion.", "A label such as Li1 counts that element's sites, in the structure's order.", "The formation energy is relative to bcc Li, hcp Mg, hcp Ru and O₂ molecules.", "Our list of phases has no other structure of this formula, so none was compared.", "Its gap is called direct or indirect in the zone of the magnetic cell, which is twice as large as the crystal's primitive cell and folds its bands.", "The calculation leaves out spin–orbit coupling, which is strong on Ru, and can change or remove the moments, and with them the order and any gap.", "r²SCAN can choose the wrong magnetic order, or give one to a crystal that really has none."], "caution": "Some of these results are doubtful; see the notes after them.", "structure": {"cell": {"a": 5.048, "b": 3.038, "c": 5.069, "beta": 108.38}, "sites": [["Li", "1a", 0, 0, 0], ["Li", "1f", 0, 0.5, 0.5], ["Mg", "1e", 0.5, 0.5, 0], ["Ru", "1g", 0.5, 0, 0.5], ["O", "2m", 0.2721, 0, 0.7487], ["O", "2n", 0.2679, 0.5, 0.2671]], "relaxed_in": "r²SCAN", "before_relaxation": {"source": "a calculated one, made by putting other elements into a structure from the Materials Project or the Crystallography Open Database and relaxing it with the learned potential PET-OMat", "space_group": "P2/m", "cell": {"a": 5.124, "b": 2.998, "c": 5.16, "beta": 108.24}, "sites": [["Li", "1a", 0, 0, 0], ["Li", "1f", 0, 0.5, 0.5], ["Mg", "1e", 0.5, 0.5, 0], ["Ru", "1g", 0.5, 0, 0.5], ["O", "2m", 0.2722, 0, 0.7478], ["O", "2n", 0.2643, 0.5, 0.2639]]}}, "values": {"formation_energy_eV_per_atom": -2.016, "energy_above_hull_meV_per_atom": 16, "cohesive_energy_eV_per_atom": 4.83, "band_gap_eV": 0.56, "gap_is_direct": false, "least_direct_gap_eV": 0.73, "density_g_per_cm3": 4.58, "volume_Å3_per_atom": 9.22, "magnetic_order": "antiferromagnetic", "kind_of_order_is_decided_in_this_method": true, "net_moment_μB_per_formula_unit": 0.0, "dimensions_of_bonding": 3, "is_polar": false, "nearest_neighbours_Å": {"Ru–O": 1.96, "Mg–O": 2.05, "Li–O": 2.06}, "neighbours": {"Li1": "6 O (2 at 2.15 and 4 at 2.19 Å) [LiO₆ octahedron]", "Li2": "6 O (2 at 2.06 and 4 at 2.17 Å) [LiO₆ octahedron, angles 86 to 94°]", "Mg": "6 O (2 at 2.05 and 4 at 2.08 Å) [MgO₆ octahedron, angles 85 to 95°]", "Ru": "6 O (2 at 1.96 and 4 at 2.05 Å) [RuO₆ octahedron, angles 84 to 96°]", "O1": "1 Ru at 1.96 Å, 2 Mg at 2.08 Å and 3 Li (1 at 2.15 and 2 at 2.17 Å)", "O2": "2 Ru at 2.05 Å, 1 Mg at 2.05 Å and 3 Li (1 at 2.06 and 2 at 2.19 Å)"}, "shortest_distances_of_other_pairs_Å": {"Li–Mg": 2.95, "Li–Ru": 2.95, "Li–Li": 2.95, "Mg–Ru": 2.95, "Mg–Mg": 3.04, "Ru–Ru": 3.04}, "lowest_mixture_of_other_formulas": [{"formula": "Li2RuO3", "space_group": "C2/m", "share_of_atoms": 0.75, "formation_energy_eV_per_atom": -1.718, "structure_is_from": "OQMD"}, {"formula": "MgO", "space_group": "Fm-3m", "share_of_atoms": 0.25, "formation_energy_eV_per_atom": -2.973, "structure_is_from": "the Materials Project"}], "energy_above_that_mixture_meV_per_atom": 16}, "notes_on_the_results": {"notes": ["Through its 6 O, Li1 shares edges with 6 Li, 4 Mg and 2 Ru, and corners with 6 Ru. Through its 6 O, Li2 shares edges with 6 Li, 2 Mg and 4 Ru, and corners with 6 Mg. Through its 6 O, Mg shares edges with 6 Li, 2 Mg and 4 Ru, and corners with 6 Li. Through its 6 O, Ru shares edges with 6 Li, 4 Mg and 2 Ru, and corners with 6 Li.", "Without a U, the gap in r²SCAN of a compound with moments on an open d shell can be several times too narrow."]}, "run_times": {"relaxation_and_ground_state": ["The learned potential PET-MAD, first guess at the structure, which DFT may not use (8 atoms): 13 s on 4 vCPUs (AMD EPYC).", "r²SCAN single point, 12 runs: from 4 s (8 atoms, 144 k-points, light settings) to 18 s (8 atoms, 120 k-points, spin-polarised) on 4 vCPUs, summing to 2.0 min.", "r²SCAN single point, 5 runs (spin-polarised): from 7 s (32 atoms, 40 k-points, light settings) to 14 s (16 atoms, 264 k-points) on 16 vCPUs (Intel Xeon), summing to 53 s.", "r²SCAN relaxation, 3 runs (spin-polarised): from 9 s (8 atoms, 250 k-points, 2 steps) to 48 s (8 atoms, 560 k-points, 15 steps) on 16 vCPUs (Intel Xeon), summing to 76 s.", "r²SCAN single point with band energies, 3 runs (16 atoms, 264 k-points, spin-polarised): from 14 s (bands at 10 k-points) to 32 s (bands at 258 k-points) on 16 vCPUs (Intel Xeon), summing to 63 s.", "Together these used 60 vCPU-minutes."]}}